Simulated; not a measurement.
{"formula": "Pr3NbO4Cl6", "space_group": "P6_3/m", "property": "effective masses", "method": {"name": "r²SCAN without spin–orbit coupling or phonons, as the bare bands' conductivity masses, averaged over each edge's carriers at 300 K", "program": "Our DFT code and BoltzTraP2 26.3.1"}, "notes": ["A carrier's mass is the harmonic mean over directions.", "The distance to the next band is the least at one k-point, among the states within 0.1 eV of the edge.", "Real 4f levels, which are left out, can lie within the gap, and then take the place of a band edge.", "The remaining notes are on the crystal's structure and ground state.", "Pr is calculated as trivalent, with its 4f electrons held in the core, so their moment and levels are left out. Its PAW file is pslibrary's, regenerated with an added f projector that was set by agreement with VASP.", "Pr's filled 4f level can really lie above the anions' bands, and narrow the gap greatly.", "The gap in r²SCAN is usually too narrow, unless a real 4f level lies inside it."], "caution": "Some of these results are doubtful; see the notes after them.", "values": {"electron_mass_mₑ": 1.6, "electron_masses_by_direction_mₑ": {"in the ab plane": 17, "along c": 0.56}, "electron_density_of_states_mass_mₑ": 4.2, "effective_density_of_conduction_states_at_300_K_per_cm3": 2.1e+20, "conduction_bottom_at": "K", "distance_to_the_next_conduction_band_eV": 0.0, "hole_mass_mₑ": 4.2, "hole_masses_by_direction_mₑ": {"in the ab plane": 4.5, "along c": 3.8}, "hole_density_of_states_mass_mₑ": 5.6, "effective_density_of_valence_states_at_300_K_per_cm3": 3.4e+20, "valence_top_at": "M", "distance_to_the_next_valence_band_eV": 0.0}, "structure": {"cell": {"a": 12.829, "c": 3.978}, "sites": [["Pr", "6h", 0.3966, 0.115, 0.25], ["Nb", "2c", "1/3", "2/3", 0.25], ["O", "2d", "2/3", "1/3", 0.25], ["O", "6h", 0.2012, 0.6925, 0.25], ["Cl", "6h", 0.1018, 0.2479, 0.25], ["Cl", "6h", 0.4445, 0.3734, 0.25]], "relaxed_in": "r²SCAN", "starting_structure": "a calculated one from the Materials Project"}, "ground_state": {"method": "r²SCAN", "program": "our DFT code", "energy_above_hull_meV_per_atom": 9, "magnetic_order_without_4f_moments": "none"}, "notes_on_the_results": {"on_the_method": {"known_error": "We have no test on bands as narrow as its holes', whose masses depend strongly on the functional, and whose real carriers often hop as small polarons."}}, "run_times": {"this_property": ["Our DFT code, r²SCAN single point with band energies, 5 runs (28 atoms, 24 k-points): from 12 s (bands at 24 k-points) to 52 s (bands at 320 k-points) on 16 vCPUs (AMD EPYC), summing to 2.8 min.", "BoltzTraP2, band interpolation and Boltzmann transport (28 atoms, 14 bands, 239 irreducible k-points): 5 s on 4 vCPUs (Intel Xeon).", "Together these used 45 vCPU-minutes."]}}